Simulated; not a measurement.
{"formula": "RuTe2", "space_group": "Pnnm", "property": "dielectric response", "method": {"name": "r²SCAN perturbation theory, at 0 K", "program": "dft", "known_error": "In our tests against measurements, in r²SCAN, electronic permittivities over 5, in transition metals' compounds, were typically 16% too high (12 crystals), and static ones from 20 to 40 were 16% off (20, mostly measured at room temperature)."}, "notes": ["In our tests on crystals that have gaps under 1.5 eV and no Pb or Bi, the electronic permittivity was up to 40% off.", "The indices and the reflectance, at normal incidence, hold well below the gap and above the vibrations, and the polarisability is by Clausius and Mossotti's relation. A single permittivity is a mean over directions, and the single index and the reflectance follow from the mean electronic permittivity. The principal indices are listed lowest first, and the birefringence is their spread.", "Tensors have x along a and y in the plane of a and b, and a Born tensor is that of the atom at its site's listed position, with a row for each direction of the field.", "The listed frequencies are harmonic, at Γ and transverse, with each degenerate set given once. Stability away from Γ wasn't calculated.", "The values leave out spin–orbit coupling."], "caution": "The crystal's structure or ground state is in some doubt; see the notes after the results.", "values": {"static_permittivity": 24.0, "electronic_permittivity": 17.7, "ionic_permittivity": 6.33, "refractive_index": 4.21, "principal_refractive_indices": [3.972, 4.234, 4.406], "birefringence": 0.434, "reflectance_below_the_gap": 0.379, "electronic_polarisability_Å3_per_formula_unit": 14.0, "static_permittivity_tensor": [[27.7, 0, 0], [0, 25.7, 0], [0, 0, 18.7]], "electronic_permittivity_tensor": [[19.4, 0, 0], [0, 17.9, 0], [0, 0, 15.8]], "born_charges_e": [{"site": "Ru", "mean": -5.16, "tensor": [[-5.62, -0.18, 0], [-0.84, -5.77, 0], [0, 0, -4.09]]}, {"site": "Te", "mean": 2.58, "tensor": [[2.81, -0.42, 0], [-0.54, 2.89, 0], [0, 0, 2.04]]}], "infrared_active_frequencies_cm-1": [120, 153, 186, 195, 220, 235, 236], "permittivity_that_each_adds": [0.5, 0.92, 0.51, 0.63, 1.21, 1.57, 0.98], "other_optical_frequencies_cm-1": [106, 145, 146, 153, 176, 184, 209, 211], "highest_polar_longitudinal_frequency_cm-1": 267}, "measured": ["Measured on RuTe2 (Pa-3): highest zone-centre phonon 247 cm⁻¹ (single crystal, 80 K, far-infrared reflectance peak)."], "structure": {"cell": {"a": 5.334, "b": 6.441, "c": 4.039}, "sites": [["Ru", "2a", 0, 0, 0], ["Te", "4g", 0.2196, 0.3671, 0]], "relaxed_in": "r²SCAN", "starting_structure": "a measured one from the Crystallography Open Database"}, "ground_state": {"method": "r²SCAN", "program": "dft", "energy_above_hull_meV_per_atom": 0, "magnetic_order": "none"}, "notes_on_the_results": {"notes": ["Of the 6.33 that the ions add to the mean permittivity, 1.57 comes from the vibration at 235 cm⁻¹ (kinetic energy 68% Ru and 32% Te), 1.21 from that at 220 cm⁻¹ (78% Ru and 22% Te) and 0.98 from that at 236 cm⁻¹ (72% Ru and 28% Te). The lowest vibration that adds 0.1 or more is at 120 cm⁻¹ (88% Te and 12% Ru), and adds 0.50. The polar vibrations' mean frequency, weighted by what each adds and taken over inverse squares, is 189 cm⁻¹.", "The lowest optical vibration's kinetic energy is 62% Te and 38% Ru, and the highest one's 72% Ru and 28% Te.", "The structure's symmetry forbids piezoelectricity.", "The remaining notes are on the crystal's structure and ground state.", "Without spin–orbit coupling, a narrow gap in r²SCAN of a compound of Sb, Te, Hg or Tl can be too wide as well as too narrow."]}, "run_times": {"this_property": ["r²SCAN DFPT Γ-point phonons, permittivity and Born charges with their ground state (6 atoms, 160 k-points, 640-point k-mesh for the field's response in a reduced basis): 3.1 min on 16 vCPUs (Intel Xeon)."]}}